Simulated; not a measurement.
{"formula": "Na3Ca2OsO6", "space_group": "C2/m", "property": "effective masses", "method": {"name": "r²SCAN without spin–orbit coupling or phonons, as the bare bands' conductivity masses, averaged over each edge's carriers at 300 K", "program": "The DFT code and BoltzTraP2 26.3.1"}, "notes": ["A carrier's mass is the harmonic mean over directions.", "The distance to the next band is the least at one k-point, among the states within 0.1 eV of the edge.", "Spin–orbit coupling on its heavy atoms can change the masses markedly.", "The moments are held in their order, which a real crystal may have lost at 300 K. Another order, even of nearly the same energy, can halve or double a heavy mass.", "The remaining notes are on the crystal's structure and ground state.", "With spin–orbit coupling a gap in r²SCAN is usually too narrow, so it needn't be nearer the real one than the gap without.", "The magnetic orders were compared without spin–orbit coupling, which is strong on Os, and can change which is lowest.", "r²SCAN can choose the wrong magnetic order, or give one to a crystal that really has none."], "caution": "Some of these results are doubtful; see the notes after them.", "structure": {"cell": {"a": 5.676, "b": 9.835, "c": 5.746, "beta": 109.42}, "sites": [["Na", "2a", 0, 0, 0], ["Na", "4g", 0, 0.3402, 0], ["Ca", "4h", 0, 0.1671, 0.5], ["Os", "2d", 0, 0.5, 0.5], ["O", "4i", 0.2779, 0, 0.7066], ["O", "8j", 0.2159, 0.3548, 0.7135]], "relaxed_in": "r²SCAN", "starting_structure": "a calculated one from the Alexandria database"}, "values": {"electron_mass_mₑ": 11, "electron_masses_by_direction_mₑ": {"at 5° from a": 6.4, "along b": 13, "at 5° from the normal to the ab plane": 22}, "electron_density_of_states_mass_mₑ": 12, "effective_density_of_conduction_states_at_300_K_per_cm3": 1.1e+21, "distance_to_the_next_conduction_band_of_its_spin_eV": 0.0, "hole_mass_mₑ": 7.2, "hole_masses_by_direction_mₑ": {"at 4° from a": 3.3, "at 4° from the normal to the ab plane": 13, "along b": 24}, "hole_density_of_states_mass_mₑ": 6.6, "effective_density_of_valence_states_at_300_K_per_cm3": 4.2e+20, "distance_to_the_next_valence_band_of_its_spin_eV": 0.04}, "ground_state": {"method": "r²SCAN", "program": "dft", "energy_above_hull_meV_per_atom": 0, "magnetic_order": "antiferromagnetic"}, "notes_on_the_results": {"notes": ["The gap of these bands, 1.66 eV, is well under HSE06's, 2.95, so their edges may be other states than the real ones, or have other shapes.", "The magnetic cell is twice as large as the crystal's primitive cell. That folds the bands, so the next band can be the same one, brought from another wavevector.", "The remaining notes are on the crystal's structure and ground state.", "Without a U, the gap in r²SCAN of a compound with moments on an open d shell can be several times too narrow."], "on_the_method": {"known_error": "We have no test on magnets or on bands as narrow as its electrons' and holes', whose masses depend strongly on the functional, and whose real carriers often hop as small polarons."}}, "run_times": {"this_property": ["r²SCAN single point with band energies, 5 runs (24 atoms, 147 k-points, spin-polarised): from 18 s (bands at 22 k-points) to 96 s (bands at 289 k-points) on 16 vCPUs, summing to 4.6 min.", "BoltzTraP2, band interpolation and Boltzmann transport (24 atoms, 12 bands, 331 irreducible k-points): 7 s on 4 vCPUs (AMD EPYC).", "Together these used 75 vCPU-minutes."]}}